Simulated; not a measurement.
{"formula": "Hf3ZrO8", "space_group": "P1", "property": "second-order optical susceptibility", "method": {"name": "r²SCAN perturbation theory to third order, for the electrons at low frequency with the ions held", "program": "The DFT code, with our own scripts for the figures over directions", "known_error": "In our tests on 17 crystals with gaps over 1.5 eV in r²SCAN, a main entry was typically 15% from the one measured with infrared light and at worst 3 times it, in NaNO₂, and small entries were far rougher."}, "notes": ["The response has local fields but no excitons, and keeps r²SCAN's own gap, which is about 4.7 eV on its k-mesh, though a mesh can miss the band edges.", "d is half of χ⁽²⁾, in Voigt's notation with x, y and z along a, b and c. Symmetry, and Kleinman's at low frequency, gives the entries that aren't listed, and all change sign in the inverted crystal.", "A powder's d is Kurtz and Perry's root mean square over orientations, which ignores phase matching. The largest d is a size, without its sign.", "Miller's ratio is the powder's d over the cube of the mean linear susceptibility.", "The values leave out spin–orbit coupling.", "The remaining notes are on the crystal's structure and ground state.", "The gap in r²SCAN is typically 20 to 30% too narrow, by our tests."], "structure": {"cell": {"a": 5.041, "b": 5.069, "c": 5.256, "alpha": 90.09, "beta": 90.01, "gamma": 90.15}, "sites": [["Hf", "1a", 0, 0, 0], ["Hf", "1a", 0, 0.5007, 0.4353], ["Hf", "1a", 0.5346, 0.5004, 0.9356], ["Zr", "1a", 0.5329, 0.0008, 0.4989], ["O", "1a", 0.1954, 0.1417, 0.3358], ["O", "1a", 0.2008, 0.6429, 0.1035], ["O", "1a", 0.3369, 0.1406, 0.8374], ["O", "1a", 0.3373, 0.6371, 0.6027], ["O", "1a", 0.7301, 0.2514, 0.1981], ["O", "1a", 0.7312, 0.7498, 0.2353], ["O", "1a", 0.8069, 0.2504, 0.7001], ["O", "1a", 0.8076, 0.7491, 0.7367]], "relaxed_in": "r²SCAN", "starting_structure": "an ordered model of a disordered alloy, made by putting other elements into a structure from the Materials Project or the Crystallography Open Database and relaxing it with the learned potential PET-OMat"}, "values": {"powder_d_pm_per_V": 4.15, "largest_d_with_pump_and_harmonic_polarised_alike_pm_per_V": 7.52, "light_polarised_for_that_d": "along b", "d_pm_per_V": {"d22": -7.52, "d23": 4.65, "d16": 2.74, "d31": -0.29, "d11": 0.22, "d14": 0.17, "d33": 0.15, "d12": 0.1, "d32": 0.06, "d13": 0.06}, "refractive_indices_for_light_polarised": {"at θ = 5° from z and φ = 101° from x": 2.167, "at θ = 85° from z and φ = −93° from x": 2.173, "at θ = 89° from z and φ = −2° from x": 2.223}, "miller_ratio_pm_per_V": 0.076}, "ground_state": {"method": "r²SCAN", "program": "dft", "energy_above_hull_meV_per_atom": 20, "magnetic_order": "none"}, "run_times": {"this_property": ["r²SCAN DFPT Raman tensors and χ⁽²⁾ with their ground state (12 atoms, 3×3×3 k-mesh, 4×4×4 k-mesh for the density and further k-points of its own for the field's response): 79 s on 16 vCPUs (AMD EPYC)."]}}